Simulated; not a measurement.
{"formula": "ScHf3N4", "space_group": "Pm-3m", "property": "Bader charges", "method": {"name": "r²SCAN, with Bader's analysis of the density", "program": "our DFT code", "known_error": "In our tests on over 100 crystals, our DFT code's and VASP's mean charges of an element differed by 0.01 e in the median, and by about 0.3 e at most, in perchlorates, where our DFT code's match a calculation with all the electrons."}, "notes": ["A Bader charge is not an oxidation state: in a salt it's usually smaller, and in an alloy it also counts how the atoms share the space.", "Our own script averages the atoms' charges, and gives any maximum of the density on a bond between two like atoms of a non-metal or metalloid to those atoms.", "Electrons between the atoms, as in an electride, count as an atom's unless the density has a maximum there.", "The values leave out spin–orbit coupling."], "structure": {"cell": {"a": 4.513}, "sites": [["Sc", "1a", 0, 0, 0], ["Hf", "3c", 0, 0.5, 0.5], ["N", "1b", 0.5, 0.5, 0.5], ["N", "3d", 0.5, 0, 0]], "relaxed_in": "r²SCAN", "starting_structure": "a calculated one from the Alexandria database"}, "values": {"mean_charges_e": {"Sc": 1.75, "Hf": 2.08, "N": -2.0}, "mean_basin_volumes_Å3": {"Sc": 8.7, "Hf": 11.1, "N": 12.5}}, "ground_state": {"method": "r²SCAN", "program": "our DFT code", "energy_above_hull_meV_per_atom": 7, "magnetic_order": "none"}, "run_times": {"this_property": ["Our DFT code, r²SCAN single point with Bader charges (8 atoms, 11×11×11 k-mesh): 8 s on 4 vCPUs (AMD EPYC)."]}}